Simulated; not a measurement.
{"formula": "La3ScSe4", "space_group": "Cmmm", "property": "Bader charges", "method": {"name": "r²SCAN+rVV10, with Bader's analysis of the density", "program": "our DFT code", "known_error": "In our tests on over 100 crystals, our DFT code's and VASP's mean charges of an element differed by 0.01 e in the median, and by about 0.3 e at most, in perchlorates, where our DFT code's match a calculation with all the electrons."}, "notes": ["Sites are numbered by element in the order of the structure's list, and are given only where an element's atoms differ by 0.05 e or more.", "A Bader charge is not an oxidation state: in a salt it's usually smaller, and in an alloy it also counts how the atoms share the space.", "Our own script averages the atoms' charges, and gives any maximum of the density on a bond between two like atoms of a non-metal or metalloid to those atoms.", "Electrons between the atoms, as in an electride, count as an atom's unless the density has a maximum there."], "structure": {"cell": {"a": 8.457, "b": 11.862, "c": 4.17}, "sites": [["La", "2a", 0, 0, 0], ["La", "4f", 0.25, 0.25, 0.5], ["Sc", "2b", 0.5, 0, 0], ["Se", "4h", 0.2735, 0, 0.5], ["Se", "4i", 0, 0.2629, 0]], "relaxed_in": "r²SCAN+rVV10", "starting_structure": "a calculated one from the Alexandria database"}, "values": {"mean_charges_e": {"La": 1.5, "Sc": 1.62, "Se": -1.53}, "charges_of_unlike_sites_e": {"La1": 1.43, "La2": 1.53}, "mean_basin_volumes_Å3": {"La": 23.3, "Sc": 12.5, "Se": 31.7}}, "ground_state": {"method": "r²SCAN+rVV10", "program": "our DFT code", "energy_above_hull_meV_per_atom": 58, "magnetic_order": "none"}, "run_times": {"this_property": ["Our DFT code, r²SCAN+rVV10 single point with Bader charges (8 atoms, 432 k-points): 14 s on 16 vCPUs (AMD EPYC)."]}}